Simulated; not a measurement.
{"formula": "ZrNiAl", "space_group": "Pnma", "property": "electric field gradients and quadrupole couplings", "method": {"name": "r²SCAN", "program": "our DFT code", "known_error": "In our tests on 74 crystals, 83 quadrupole couplings of various elements lay typically 10% from the measured ones, and within 25% four times in five, though small ones can be far off."}, "notes": ["The gradients are for atoms at rest. Vzz is the tensor's principal value of largest size. A coupling is the size of eQVzz/h, for the isotope's tabulated quadrupole moment Q (Stone, IAEA, INDC(NDS)-0833, 2021).", "The gradient at Ni is less sure than the known error says. In our repeats of gradients over 0.3 × 10²¹ V/m² that passed our other checks, our DFT code's and VASP's sizes differed by over a quarter at 17 of 48 sites of Ni and 12 of 44 of Ir, against 4% of all others."], "caution": "Some of these results are doubtful; see the notes after them.", "values": {"sites": {"Zr": {"Vzz_1e21_V_per_m2": 5.93, "asymmetry": 0.41, "isotope": "91Zr", "quadrupole_coupling_size_MHz": 25.2, "highest_NQR_line_MHz": 7.34}, "Ni": {"Vzz_1e21_V_per_m2": 3.5, "asymmetry": 0.75, "isotope": "61Ni", "quadrupole_coupling_size_MHz": 13.7, "highest_NQR_line_MHz": 7.46}, "Al": {"Vzz_1e21_V_per_m2": -1.1, "asymmetry": 0.89, "Vzz_axis": "at 55° to its shortest bond (to Ni)", "isotope": "27Al", "quadrupole_coupling_size_MHz": 3.91, "highest_NQR_line_MHz": 1.05}}}, "structure": {"cell": {"a": 6.542, "b": 3.993, "c": 7.311}, "sites": [["Zr", "4c", 0.0178, 0.25, 0.18], ["Ni", "4c", 0.2663, 0.25, 0.8925], ["Al", "4c", 0.1486, 0.25, 0.5671]], "relaxed_in": "r²SCAN", "starting_structure": "a calculated one from the Alexandria database"}, "ground_state": {"method": "r²SCAN", "program": "our DFT code", "energy_above_hull_meV_per_atom": 48, "magnetic_order": "none"}, "notes_on_the_results": {"notes": ["By Löwdin's projections, Al's p orbital along the axis of Vzz holds 0.94 electrons, and the two across it 0.85 each on average. These counts move charge from anions to cations, so they compare only between sites with like neighbours, and to about 0.03 electron. In our tests an imbalance of under 0.2 electron followed the gradient poorly.", "At Zr and Ni, a coarser mesh of k-points may change the gradient by up to a quarter, or by 0.04 × 10²¹ V/m² where it is small.", "Where the asymmetry is near 1, Vzz's sign and axis say little.", "The remaining notes are on the crystal's structure and ground state.", "The crystal lies 48 meV per atom above another structure of this formula, one from the Materials Project in space group P-62m."]}, "run_times": {"this_property": ["Our DFT code, r²SCAN single point with electric field gradients (12 atoms, 924 k-points): 26 s on 16 vCPUs (Intel Xeon).", "Our DFT code, r²SCAN single point with electric field gradients (12 atoms, 450 k-points): 48 s on 4 vCPUs (Intel Xeon).", "Our DFT code, r²SCAN single point (12 atoms, 450 k-points): 69 s on 4 vCPUs (Intel Xeon).", "Together these used 15 vCPU-minutes."]}}